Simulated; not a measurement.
{"formula": "HfMn2", "space_group": "R-3m", "property": "optical response and colour of a metal", "method": {"name": "r²SCAN", "program": "dft", "known_error": "In our tests on 21 metals, its reflectance near 633 nm missed the measured one by 4 percentage points in the median, but by 19 to 28 in copper, TiN and AuAl₂, and in an earlier test by 38 in VN."}, "notes": ["The spectrum is that of independent particles, without local fields or spin–orbit coupling. The free electrons' damping isn't calculated, but taken as 0.1 eV. The transitions between bands are smeared by 0.1 eV, and their lifetimes, which would smooth peaks and dips, are left out.", "A reflectance is a flat surface's at normal incidence, and the colour is that of its mirror reflection in daylight. They and ε are means over polarisations. The film is free-standing and has that mean ε, and the sunlight is AM1.5G. The sphere is far smaller than the wavelength, and a value for a range is a mean over photon energy.", "These are the figures of the magnetic order that is given, and can change much with that order. The plasma energy and colour can be far off if the moments are false.", "The lowest plasmon is taken as the first energy at which ε₁ rises through zero with an ε₂ under 2, or under 5 if that zero is sharp. The strongest peak of energy loss can lie far higher. Over 8 eV ε₁ often grazes zero, so the plasmon can be many eV wide, and another zero could have counted. Its energy hasn't been tested against measurement.", "The remaining notes are on the crystal's structure and ground state.", "r²SCAN can give a metal moments that are too large, or that the real one lacks, and can choose the wrong order."], "structure": {"cell": {"a": 5.185, "c": 12.025}, "sites": [["Hf", "6c", 0, 0, 0.3744], ["Mn", "3a", 0, 0, 0], ["Mn", "9d", 0.5, 0, 0.5]], "relaxed_in": "r²SCAN", "starting_structure": "a calculated one from the Open Quantum Materials Database"}, "values": {"unscreened_plasma_energy_of_free_electrons_eV": 3.47, "least_unscreened_plasma_energy_over_polarisations_eV": 3.26, "polarisation_of_plasmon_and_onset": "along c", "lowest_plasmon_eV": 8.93, "interband_onset_eV": null, "reflectance_percent": {"450 nm": 53, "550 nm": 54, "633 nm": 55, "650 nm": 55}, "permittivity_at_633_nm": {"ε1": 2.4, "ε2": 24}, "interband_ε2": {"0.5 eV": 50, "0.75 eV": 40, "1 eV": 34, "1.25 eV": 31, "1.5 eV": 28, "2 eV": 24, "3 eV": 17, "5 eV": 8.9}, "colour_CIELAB": {"L*": 79, "a*": 1, "b*": 1, "C*": 2}, "sunlight_absorbed_by_an_opaque_piece_percent": 43, "daylight_through_a_10_nm_film_percent": 20, "width_of_hyperbolic_range_eV": 0.0, "absorption_of_a_small_sphere_in_water_um2_per_um3": {"400 to 700 nm": 13, "700 to 1350 nm": 4.6}, "mean_interband_ε2_from_800_to_2500_nm": 36}, "ground_state": {"method": "r²SCAN", "program": "dft", "energy_above_hull_meV_per_atom": 40, "magnetic_order": "ferrimagnetic"}, "notes_on_the_results": {"notes": ["The free electrons' plasma energy is 3.47 eV (3.3 across c and 3.9 along c). The plasmon is given for light polarised along c, where the crystal conducts best. That polarisation's ε₁ first rises through zero at 1.44 eV, but with an ε₂ of 26 that is too damped to count as a plasmon. The lowest zero that is sharp, or has little loss, is the plasmon at 8.93 eV.", "For light polarised along c, the ε₂ of the transitions between bands is already over 1 at 0.3 eV, the lowest energy that is looked at, so no onset is given. A clear window, in which it stays under 1 just above the plasmon, is looked for only where the plasmon lies under 5 eV.", "The absorption of a small sphere of it in water has no strong, clear peak between 0.5 and 5 eV, but rises to 57 μm² per μm³ by 5 eV. The sphere's plasmon needs ε₁ near −3.5 and a small ε₂.", "From 0.68 eV to 1.43 eV, ε₁ is negative for one polarisation and positive for another, and that is the widest of several such stretches. But to count as hyperbolic it has to be larger in size than ε₂ in both, and no such range is 0.05 eV wide. Within that stretch it comes nearest at 1.20 eV, where ε is 9.3 + 32i across c and −5.3 + 33i along c.", "The remaining notes are on the crystal's structure and ground state.", "The crystal's relaxation began in space group Fd-3m with 6 atoms in the primitive cell, and didn't keep that symmetry.", "The crystal lies 40 meV per atom above another structure of this formula, a measured one (COD 1523075) in space group P6_3/mmc."]}, "run_times": {"this_property": ["r²SCAN single point with independent-particle optics (6 atoms, 1,024 k-points, 119 bands, k·p interpolation between the k-points, spin-polarised): 2.9 min on 4 vCPUs (Intel Xeon)."]}}